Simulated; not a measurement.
{"material": "amorphous SiO₂/largely crystalline HfO₂ with an oxide layer of 75% Ga and 25% W", "family": "dipole layers between amorphous silica and largely crystalline hafnia", "design": {"dopant": "W", "codopant": "Ga", "share": 75}, "added_cations_1e14_per_cm2": {"Ga": 5.44, "W": 1.81}, "method": "Learned potentials made this structure. NEP89 quenched the two films, and PET-MAD relaxed them, and then, with every mass set to 25 u, melted the middle of the stack at 5000 K, held it at 3200 K for 4.5 ps, cooled it to 1400 K in 9 ps and then to 100 K, and relaxed it. r²SCAN at 500 eV (PAW, Γ point, dipole correction) then relaxed it for up to 12 steps, towards 0.12 eV/Å. Atoms tagged 0 stayed where the potentials put them, and those tagged 2 moved as one body. The undoped stacks' and crystalline oxides' values were calculated beforehand in the DFT code, with the same PAW files. A threshold shift is the vacuum step of a blank, which is the same stack with a layer of HfO₂, less this stack's.", "check_against_measurements": "This method missed its check: for six elements, differences between mean shifts were 0.32 V off, where 0.25 was allowed and predicting no change gives 0.44. That supports a large change's direction, and not its size. The other quantities are unchecked. No measured shift was compared for Ga. No measured shift was compared for W.", "limits": "There is no silicon channel, gate metal or fixed charge, and the layer was put at the interface by hand. The potentials have no explicit long-range electrostatics. PET-MAD's energies favour large dipoles more than r²SCAN's do, so it probably exaggerates differences between layers. The slab's free faces can set its gap. The melt's height is fixed by an assumed volume for each oxide, which the added thickness mostly repeats.", "note": "This is one small glass. Its step scatters from glass to glass by 0.6 to 1.2 V, depending on the layer, so only the mean of many is a prediction. A state's shares are as the DFT code divides it among the atoms, and another division would give other shares.", "zero_of_the_shifts": "The blank only adds HfO₂ to HfO₂, which should shift nothing, yet its vacuum step lies 0.26 ± 0.05 V from that of the stack with no layer, for an unknown cause. So the zero of these shifts is unsure by about that much, and those from the blank were mostly more negative than the measured ones.", "threshold_shift_of_all_cells_V": {"mean": 0.185, "standard_error": 0.071, "cells": 127, "mean_from_the_stack_with_no_layer": 0.453}, "r2SCAN": {"vacuum_step_hafnia_less_silica_eV": -1.623, "slab_gap_eV": 3.933, "highest_filled_state_shares": {"Si": 0.0, "O": 0.95, "Hf": 0.05, "Ga": 0.0, "W": 0.0}, "lowest_empty_state_shares": {"Si": 0.0, "O": 0.41, "Hf": 0.1, "Ga": 0.01, "W": 0.48}, "threshold_shift_V": 0.149, "largest_force_left_eV_per_angstrom": 0.941, "dopants": {"Ga": {"effective_coordination_number": 4.17, "oxygen_bond_angstrom": 1.856, "share_of_its_oxygens_on_Si": 0.48, "share_of_its_oxygens_on_Hf": 0.48}, "W": {"effective_coordination_number": 3.81, "oxygen_bond_angstrom": 1.782, "share_of_its_oxygens_on_Si": 0.0, "share_of_its_oxygens_on_Hf": 0.5}}, "Si_O_Si_bridges": 42, "oxygens_on_one_Si": 12, "O_O_bonds": 0}, "structure_from_the_learned_potentials": {"cell_angstrom": [10.5, 10.5, 29.0], "elements": "Si Si O O O O O Si O O Si O O O Si O O O Si O O Si Si O O O O Si O O O O Si O Si O Si O Si O O O O O Si O Si Si Si O O Si Si O O O O O O Si O O O O O Si O Si Si O Si O O O O Hf O Hf Hf Hf O O O O O O Hf Hf Hf O O O Hf Hf Hf O O O O O Hf O O O O Hf Hf O O Hf O Hf O O O Hf Hf O O O Hf Hf O O Hf O Hf Hf O Hf O Hf O O O O O O O O O O O O Ga O O Ga O Ga W Ga O O O Ga W O Ga O O O O O O O O", "tags": "00011101010000001100100100011011000111101101111110000000010110110001011022212212211211211212211211212222111122221212121212111122212211111111222211111111111111111111111", "positions_angstrom": [[7.484, 8.54, 6.133], [7.099, 0.85, 6.122], [1.597, 6.34, 5.791], [5.711, 0.528, 12.0], [5.316, 4.653, 12.123], [8.519, 10.417, 11.62], [4.735, 9.194, 8.8], [1.931, 9.428, 11.5], [6.748, 2.186, 5.255], [0.627, 10.312, 11.063], [2.865, 2.581, 6.258], [6.34, 3.605, 7.366], [8.898, 7.745, 6.18], [1.711, 3.65, 5.821], [1.023, 4.974, 6.432], [5.766, 0.5, 7.022], [2.766, 4.758, 12.916], [7.91, 4.538, 11.648], [5.43, 6.338, 5.897], [4.28, 2.982, 5.618], [6.357, 2.68, 10.611], [6.027, 9.98, 8.272], [9.657, 0.68, 7.952], [9.754, 2.584, 11.388], [5.428, 6.012, 7.512], [2.886, 7.628, 7.748], [1.308, 4.886, 8.034], [3.815, 3.969, 11.985], [1.029, 6.369, 10.487], [9.919, 5.189, 6.241], [6.534, 0.348, 9.529], [9.316, 3.833, 13.762], [6.574, 5.019, 8.149], [10.076, 2.051, 8.746], [5.82, 3.424, 5.825], [1.59, 2.558, 10.124], [5.623, 1.254, 10.498], [3.855, 2.513, 12.638], [0.27, 7.213, 11.676], [6.456, 7.503, 5.467], [4.097, 1.406, 9.96], [10.06, 4.475, 9.705], [7.07, 8.876, 7.681], [1.389, 8.152, 12.352], [6.44, 4.242, 11.045], [6.336, 5.086, 9.704], [8.715, 3.331, 12.351], [4.576, 1.867, 15.813], [9.636, 9.754, 10.689], [3.097, 2.569, 7.858], [2.08, 8.963, 5.662], [1.762, 10.338, 6.492], [2.645, 7.499, 6.143], [8.332, 1.097, 7.142], [2.472, 10.2, 7.936], [7.482, 9.965, 5.322], [10.321, 6.966, 8.191], [2.579, 8.796, 10.146], [4.007, 6.961, 5.454], [0.448, 5.734, 9.135], [2.952, 10.199, 12.393], [2.395, 1.121, 5.737], [9.402, 10.065, 9.1], [3.635, 3.929, 10.336], [0.201, 0.15, 6.822], [9.241, 6.435, 7.07], [7.943, 5.784, 7.762], [0.024, 2.936, 9.985], [3.154, 8.936, 8.67], [9.647, 8.14, 10.935], [3.081, 2.628, 9.496], [5.884, 4.93, 5.169], [5.663, 4.14, 21.814], [5.665, 7.64, 21.808], [8.19, 0.646, 22.009], [0.252, 7.576, 19.691], [8.187, 7.644, 22.006], [4.406, 0.64, 23.392], [5.52, 0.658, 19.625], [9.656, 4.142, 23.404], [2.936, 7.637, 21.999], [1.1, 4.726, 15.202], [6.879, 7.573, 18.136], [0.416, 0.653, 21.81], [6.723, 4.14, 18.272], [1.647, 5.879, 20.23], [4.408, 4.138, 23.397], [8.076, 2.4, 18.522], [2.797, 2.342, 18.165], [5.696, 2.392, 23.772], [5.343, 8.013, 15.072], [0.412, 4.14, 21.821], [9.656, 7.643, 23.392], [8.151, 5.874, 18.623], [0.258, 4.106, 19.662], [3.257, 2.386, 23.826], [4.45, 7.062, 17.675], [1.866, 0.476, 18.248], [0.448, 9.395, 23.755], [6.794, 9.326, 20.136], [1.824, 9.391, 22.287], [0.414, 7.639, 21.81], [2.94, 0.643, 22.001], [3.257, 9.388, 23.813], [9.563, 5.824, 20.081], [0.279, 0.696, 19.637], [5.284, 4.091, 19.691], [9.212, 4.144, 18.221], [8.506, 5.898, 23.825], [9.66, 0.644, 23.395], [5.667, 0.65, 21.812], [1.82, 2.39, 22.3], [1.543, 9.42, 20.255], [5.696, 9.391, 23.759], [4.258, 2.253, 19.754], [7.072, 5.892, 22.297], [7.56, 3.704, 15.105], [8.188, 4.143, 22.018], [4.523, 0.629, 14.802], [3.258, 5.893, 23.823], [5.531, 7.613, 19.645], [7.075, 9.395, 22.296], [6.77, 2.378, 20.146], [8.588, 9.281, 16.464], [8.178, 9.273, 18.467], [9.527, 2.343, 19.936], [4.405, 7.637, 23.387], [1.82, 5.887, 22.3], [8.509, 9.394, 23.824], [2.806, 6.016, 18.535], [0.446, 5.895, 23.771], [7.072, 2.394, 22.302], [6.957, 0.594, 18.246], [9.122, 5.125, 15.855], [4.385, 9.407, 19.308], [6.548, 5.485, 15.609], [0.911, 2.952, 17.726], [3.742, 5.736, 15.386], [8.397, 2.353, 16.33], [1.612, 2.451, 20.102], [8.508, 2.393, 23.831], [5.696, 5.892, 23.764], [0.448, 2.39, 23.774], [2.936, 4.139, 22.014], [2.653, 9.422, 18.772], [5.845, 2.821, 15.474], [9.421, 0.687, 17.948], [10.17, 5.399, 14.282], [3.202, 2.824, 15.775], [4.121, 0.796, 13.076], [5.166, 6.601, 15.994], [2.786, 4.258, 14.667], [1.869, 7.85, 18.29], [7.542, 2.459, 13.11], [0.942, 5.422, 18.016], [0.112, 4.33, 16.761], [8.951, 0.457, 15.912], [3.685, 4.211, 18.245], [7.416, 0.611, 12.806], [4.315, 5.976, 19.965], [9.633, 9.432, 19.844], [6.835, 5.94, 20.162], [9.344, 7.51, 18.254], [7.744, 0.299, 14.558], [4.448, 1.35, 17.37], [10.063, 6.349, 12.818], [10.472, 0.499, 15.168]]}, "structure_after_r2SCAN": {"cell_angstrom": [10.5, 10.5, 29.0], "elements": "Si Si O O O O O Si O O Si O O O Si O O O Si O O Si Si O O O O Si O O O O Si O Si O Si O Si O O O O O Si O Si Si Si O O Si Si O O O O O O Si O O O O O Si O Si Si O Si O O O O Hf O Hf Hf Hf O O O O O O Hf Hf Hf O O O Hf Hf Hf O O O O O Hf O O O O Hf Hf O O Hf O Hf O O O Hf Hf O O O Hf Hf O O Hf O Hf Hf O Hf O Hf O O O O O O O O O O O O Ga O O Ga O Ga W Ga O O O Ga W O Ga O O O O O O O O", "tags": "00011101010000001100100100011011000111101101111110000000010110110001011022212212211211211212211211212222111122221212121212111122212211111111222211111111111111111111111", "positions_angstrom": [[7.484, 8.54, 6.133], [7.099, 0.85, 6.122], [1.597, 6.34, 5.791], [5.735, 0.554, 11.867], [5.411, 4.664, 12.073], [8.425, 10.28, 11.52], [4.735, 9.194, 8.8], [1.923, 9.497, 11.508], [6.748, 2.186, 5.255], [0.573, 10.291, 11.071], [2.865, 2.581, 6.258], [6.34, 3.605, 7.366], [8.898, 7.745, 6.18], [1.711, 3.65, 5.821], [1.023, 4.974, 6.432], [5.766, 0.5, 7.022], [2.898, 4.902, 12.866], [8.012, 4.465, 11.736], [5.43, 6.338, 5.897], [4.28, 2.982, 5.618], [6.445, 2.714, 10.555], [6.027, 9.98, 8.272], [9.657, 0.68, 7.952], [9.837, 2.566, 11.433], [5.428, 6.012, 7.512], [2.886, 7.628, 7.748], [1.308, 4.886, 8.034], [3.882, 4.112, 11.906], [1.164, 6.382, 10.436], [9.919, 5.189, 6.241], [6.599, 0.386, 9.456], [9.367, 3.744, 13.87], [6.574, 5.019, 8.149], [10.076, 2.051, 8.746], [5.82, 3.424, 5.825], [1.625, 2.559, 10.125], [5.709, 1.305, 10.409], [3.864, 2.672, 12.808], [0.435, 7.155, 11.699], [6.456, 7.503, 5.467], [4.152, 1.455, 9.959], [10.116, 4.474, 9.753], [7.07, 8.876, 7.681], [1.498, 8.177, 12.356], [6.58, 4.255, 11.044], [6.449, 5.118, 9.719], [8.775, 3.227, 12.448], [5.148, 1.486, 15.61], [9.62, 9.658, 10.669], [3.097, 2.569, 7.858], [2.08, 8.963, 5.662], [1.762, 10.338, 6.492], [2.645, 7.499, 6.143], [8.332, 1.097, 7.142], [2.472, 10.2, 7.936], [7.482, 9.965, 5.322], [10.321, 6.966, 8.191], [2.618, 8.882, 10.169], [4.007, 6.961, 5.454], [0.463, 5.741, 9.139], [2.835, 10.422, 12.399], [2.395, 1.121, 5.737], [9.44, 10.011, 9.071], [3.69, 3.942, 10.288], [0.201, 0.15, 6.822], [9.241, 6.435, 7.07], [7.943, 5.784, 7.762], [0.045, 2.918, 10.004], [3.154, 8.936, 8.67], [9.732, 8.052, 11.028], [3.101, 2.635, 9.479], [5.884, 4.93, 5.169], [6.622, 3.68, 21.503], [6.624, 7.181, 21.496], [9.149, 0.187, 21.697], [1.208, 7.157, 19.384], [9.146, 7.185, 21.694], [5.365, 0.18, 23.08], [6.402, 0.204, 19.334], [10.615, 3.683, 23.092], [3.895, 7.178, 21.687], [1.373, 4.004, 14.865], [7.85, 7.178, 17.918], [1.374, 0.194, 21.499], [7.61, 3.683, 17.654], [2.599, 5.404, 19.892], [5.366, 3.679, 23.086], [9.051, 1.865, 18.293], [3.63, 1.906, 17.939], [6.655, 1.933, 23.46], [5.453, 7.6, 14.509], [1.371, 3.681, 21.509], [10.615, 7.184, 23.081], [9.167, 5.518, 18.172], [1.172, 3.654, 19.419], [4.216, 1.926, 23.515], [5.344, 6.703, 17.269], [2.75, 0.006, 17.968], [1.407, 8.935, 23.443], [7.736, 8.906, 19.854], [2.783, 8.931, 21.976], [1.373, 7.18, 21.499], [3.899, 0.184, 21.69], [4.216, 8.929, 23.501], [10.516, 5.453, 19.714], [1.192, 0.232, 19.348], [6.271, 3.684, 19.298], [10.074, 3.639, 18.094], [9.465, 5.439, 23.514], [10.618, 0.185, 23.084], [6.626, 0.191, 21.501], [2.779, 1.931, 21.989], [2.506, 8.943, 19.945], [6.654, 8.932, 23.448], [5.214, 1.82, 19.444], [8.031, 5.433, 21.986], [7.988, 3.519, 15.464], [9.146, 3.684, 21.706], [5.206, 0.448, 14.386], [4.216, 5.434, 23.512], [6.489, 7.158, 19.355], [8.034, 8.935, 21.984], [7.698, 2.002, 19.808], [9.314, 8.889, 16.147], [9.112, 8.861, 18.195], [10.466, 1.832, 19.736], [5.364, 7.178, 23.076], [2.779, 5.428, 21.988], [9.468, 8.934, 23.512], [3.702, 5.53, 18.157], [1.405, 5.436, 23.46], [8.031, 1.935, 21.991], [7.808, 0.149, 17.935], [9.724, 4.971, 16.046], [5.308, 8.939, 19.042], [7.036, 5.346, 15.213], [1.683, 2.431, 17.589], [4.047, 5.16, 15.331], [9.17, 1.951, 16.132], [2.569, 2.0, 19.839], [9.467, 1.933, 23.52], [6.655, 5.432, 23.452], [1.407, 1.93, 23.463], [3.895, 3.68, 21.703], [3.591, 8.967, 18.436], [6.315, 2.579, 15.467], [10.277, 0.21, 17.663], [10.511, 5.13, 14.283], [3.7, 2.325, 15.657], [4.201, 0.846, 12.931], [5.489, 6.226, 15.493], [3.129, 3.717, 14.396], [2.809, 7.386, 17.972], [7.672, 2.268, 13.123], [1.853, 4.902, 17.665], [0.839, 3.779, 16.592], [9.504, 0.08, 15.564], [4.631, 3.733, 17.951], [7.413, 0.482, 12.804], [5.252, 5.552, 19.569], [10.57, 8.992, 19.588], [7.766, 5.374, 19.766], [10.344, 7.167, 17.896], [8.109, -0.017, 14.432], [5.158, 0.786, 17.076], [10.444, 6.138, 12.853], [10.899, 0.138, 14.6]]}, "run_times": ["melt and quench of 2 cells with the learned potential PET-MAD, 64 runs (167 atoms): 2,090 to 6,713 s each on 4 vCPUs (AMD EPYC, Intel Xeon).", "r²SCAN relaxation, 127 runs (167 atoms): 114 to 1,337 s each on 16 vCPUs (AMD EPYC, Intel Xeon).", "HSE06 single point, 4 runs (167 atoms): 432 to 1,443 s each on 16 vCPUs (AMD EPYC, Intel Xeon)."]}